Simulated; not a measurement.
{"material": "amorphous SiO₂/largely crystalline HfO₂ with an oxide layer of 50% Ge and 50% La, at 3.6×10¹⁴ cations/cm²", "family": "thinner and thicker dipole layers between amorphous silica and largely crystalline hafnia", "design": {"dopant": "La", "codopant": "Ge", "share": 50, "cations": 4}, "added_cations_1e14_per_cm2": {"Ge": 1.81, "La": 1.81}, "method": "Learned potentials made this structure. NEP89 quenched the two films, and PET-MAD relaxed them, and then, with every mass set to 25 u, melted the middle of the stack at 5000 K, held it at 3200 K for 4.5 ps, cooled it to 1400 K in 9 ps and then to 100 K, and relaxed it. r²SCAN at 500 eV (PAW, Γ point, dipole correction) then relaxed it for up to 12 steps, towards 0.12 eV/Å. Atoms tagged 0 stayed where the potentials put them, and those tagged 2 moved as one body. The undoped stacks' and crystalline oxides' values were calculated beforehand in the DFT code, with the same PAW files. A threshold shift is the vacuum step of a blank, which is the same stack with a layer of HfO₂, less this stack's. The blank's layer has as many cations as this one. What HSE06 adds to the blank is taken from a blank with eight. No cell was tested for whether bonds still join the silica to the hafnia.", "check_against_measurements": "At this dose the method failed its check. With La, Al and Y, mean shifts from the blank were 0.165 V off, where predicting no shift gives 0.166, though the three came out in the measured order. From the stack with no layer, which wasn't the check's zero, they were 0.05 V off. The measured values were interpolated or scaled from other doses, and the other elements and quantities are unchecked at this one. No measured shift was compared for Ge. Measured with La alone, in other stacks: −55 mV for each 10¹⁴/cm² (Suarez-Segovia et al., IEEE Electron Device Letters), and −0.35 V from a cap of unknown dose (Sato et al., VLSI Symposium 2008).", "limits": "There is no silicon channel, gate metal or fixed charge, and the layer was put at the interface by hand. The potentials have no explicit long-range electrostatics. PET-MAD's energies favour large dipoles more than r²SCAN's do, so it probably exaggerates differences between layers. The slab's free faces can set its gap. The melt's height is fixed by an assumed volume for each oxide, which the added thickness mostly repeats.", "note": "This is one small glass. Its step scatters from glass to glass by 0.6 to 1.2 V, depending on the layer, so only the mean of many is a prediction. A state's shares are as the DFT code divides it among the atoms, and another division would give other shares.", "zero_of_the_shifts": "The blank only adds HfO₂ to HfO₂, which should shift nothing, yet its vacuum step lies 0.21 ± 0.05 V from that of the stack with no layer, for an unknown cause. So the zero of these shifts is unsure by about that much, and those from the blank were mostly more negative than the measured ones.", "threshold_shift_of_all_cells_V": {"mean": -0.225, "standard_error": 0.069, "cells": 127, "mean_from_the_stack_with_no_layer": -0.007}, "r2SCAN": {"vacuum_step_hafnia_less_silica_eV": -1.197, "slab_gap_eV": 4.019, "highest_filled_state_shares": {"O": 0.95, "Si": 0.03, "Hf": 0.02, "Ge": 0.0, "La": 0.0}, "lowest_empty_state_shares": {"O": 0.55, "Si": 0.01, "Hf": 0.29, "Ge": 0.12, "La": 0.03}, "threshold_shift_V": -0.536, "largest_force_left_eV_per_angstrom": 0.057, "dopants": {"Ge": {"effective_coordination_number": 3.95, "oxygen_bond_angstrom": 1.756, "share_of_its_oxygens_on_Si": 0.0, "share_of_its_oxygens_on_Hf": 0.86}, "La": {"effective_coordination_number": 5.41, "oxygen_bond_angstrom": 2.406, "share_of_its_oxygens_on_Si": 0.45, "share_of_its_oxygens_on_Hf": 0.64}}, "Si_O_Si_bridges": 45, "oxygens_on_one_Si": 6, "O_O_bonds": 0}, "structure_from_the_learned_potentials": {"cell_angstrom": [10.5, 10.5, 28.0], "elements": "O O O O Si O O Si Si Si O O Si O O O O Si Si O O O O O Si Si O Si O O O O O Si Si Si O Si Si Si Si O O O O O O Si O O O O O O O O O O Si Si Si O O Si O O Si O O O Si O O O O O Hf O O Hf O O O O Hf O O O O O O O Hf O Hf O Hf O O Hf O O Hf Hf Hf Hf O Hf Hf O O Hf O O Hf O O O O O O Hf Hf O Hf O O O O O Hf Hf Hf O O Hf O Hf O O Hf O O O Ge O O O O Ge O O La La O", "tags": "10110100000110001001000101100101011111111000110110010101111011101001000121111222212212211111221112221112111221121212212121112112121222221221122211111111111", "positions_angstrom": [[2.058, 6.027, 10.706], [8.428, 9.501, 7.41], [1.16, 2.691, 9.621], [0.47, 6.214, 12.669], [6.46, 1.243, 5.933], [8.66, 7.369, 11.94], [7.334, 5.438, 5.65], [0.918, 10.482, 6.447], [5.293, 10.36, 8.178], [8.407, 6.592, 6.108], [3.147, 2.494, 6.016], [9.184, 4.524, 11.819], [7.234, 7.745, 11.217], [2.041, 4.934, 5.986], [6.105, 4.55, 7.9], [6.341, 0.931, 7.526], [5.025, 10.167, 9.741], [0.314, 2.493, 8.26], [7.405, 8.448, 8.105], [1.398, 0.275, 10.229], [0.814, 1.424, 7.17], [8.409, 8.034, 5.278], [5.873, 8.886, 7.716], [4.006, 6.679, 12.064], [0.693, 5.272, 6.854], [5.096, 9.954, 11.358], [5.445, 0.997, 11.818], [3.574, 0.929, 6.061], [9.287, 2.164, 8.653], [5.308, 2.69, 9.662], [3.861, 0.274, 7.537], [3.635, 9.501, 11.828], [2.281, 0.068, 5.549], [0.665, 9.638, 9.283], [2.399, 6.315, 12.313], [9.672, 6.082, 11.716], [6.493, 6.33, 11.394], [0.984, 6.6, 9.645], [8.883, 1.067, 9.764], [8.724, 3.039, 12.1], [2.849, 9.228, 13.242], [7.872, 6.982, 7.601], [10.147, 10.115, 5.499], [5.003, 0.852, 5.263], [6.3, 8.95, 11.832], [1.022, 8.215, 9.88], [0.218, 3.897, 7.519], [6.226, 1.942, 10.763], [1.557, 10.172, 13.438], [9.927, 5.966, 6.083], [1.153, 6.205, 8.082], [5.055, 4.388, 12.722], [7.592, 0.254, 5.273], [2.227, 7.705, 13.29], [3.555, 4.084, 8.027], [7.329, 0.947, 10.022], [4.686, 5.132, 10.128], [7.223, 2.945, 11.536], [1.002, 1.712, 10.903], [6.264, 4.364, 6.268], [5.079, 5.581, 11.638], [9.624, 10.161, 9.564], [10.02, 6.127, 10.121], [4.898, 4.13, 8.94], [9.621, 1.804, 11.157], [6.743, 2.852, 5.818], [3.355, 4.049, 6.401], [1.431, 2.224, 12.298], [0.94, 9.397, 7.651], [4.732, 4.597, 5.713], [8.635, 9.6, 5.8], [7.508, 8.285, 9.707], [4.58, 9.505, 20.921], [8.82, 2.678, 13.664], [3.225, 5.23, 16.2], [6.091, 3.834, 15.107], [10.169, 3.76, 17.627], [7.349, 0.758, 22.681], [2.051, 9.503, 20.715], [0.809, 2.505, 22.304], [7.348, 7.761, 22.693], [9.737, 7.408, 16.088], [7.348, 4.254, 22.687], [4.905, 4.259, 22.73], [6.144, 9.523, 18.688], [4.905, 7.753, 22.732], [4.584, 2.507, 20.916], [7.718, 9.707, 17.451], [8.69, 1.026, 19.092], [8.676, 4.248, 19.033], [3.322, 4.253, 19.016], [7.326, 8.32, 14.991], [6.054, 2.506, 22.31], [9.827, 9.504, 20.924], [4.273, 0.535, 15.628], [4.348, 2.325, 16.733], [7.316, 2.573, 18.64], [4.907, 0.757, 22.732], [7.3, 6.014, 20.732], [6.052, 9.505, 22.313], [10.19, 4.256, 15.759], [3.442, 2.123, 14.417], [8.015, 3.861, 15.134], [0.803, 6.006, 22.306], [4.194, 2.468, 18.584], [2.643, 9.525, 18.065], [3.22, 0.756, 19.074], [3.466, 7.755, 21.201], [6.048, 6.006, 22.313], [0.751, 5.511, 18.071], [6.015, 7.546, 18.62], [8.713, 7.757, 21.215], [2.378, 0.092, 16.397], [7.298, 9.507, 20.728], [7.082, 5.93, 18.661], [4.582, 6.007, 20.913], [10.161, 4.259, 22.734], [7.644, 5.746, 16.711], [2.102, 7.758, 22.679], [5.895, 1.178, 18.807], [9.829, 6.009, 20.92], [2.798, 5.968, 18.049], [9.754, 0.403, 17.562], [6.01, 4.094, 18.618], [3.468, 4.256, 21.198], [8.744, 7.321, 18.988], [4.638, 9.7, 17.39], [2.055, 2.508, 20.715], [0.456, 1.969, 17.483], [2.102, 4.252, 22.672], [4.179, 3.981, 14.506], [3.47, 0.756, 21.198], [8.716, 4.257, 21.213], [10.162, 0.757, 22.733], [9.831, 2.509, 20.92], [0.807, 9.503, 22.305], [3.312, 7.723, 19.022], [8.719, 0.756, 21.21], [2.102, 0.753, 22.669], [8.364, 2.751, 16.899], [10.421, 7.467, 17.924], [2.052, 6.012, 20.72], [10.16, 7.754, 22.737], [7.304, 2.511, 20.726], [7.597, 9.938, 15.656], [3.955, 9.532, 14.371], [6.312, 0.491, 15.308], [8.374, 5.667, 14.231], [0.405, 9.425, 18.221], [8.169, 6.871, 15.438], [2.584, 5.087, 13.475], [9.251, 0.104, 15.609], [1.096, 1.485, 14.451], [1.164, 6.13, 15.009], [1.825, 7.59, 17.027]]}, "structure_after_r2SCAN": {"cell_angstrom": [10.5, 10.5, 28.0], "elements": "O O O O Si O O Si Si Si O O Si O O O O Si Si O O O O O Si Si O Si O O O O O Si Si Si O Si Si Si Si O O O O O O Si O O O O O O O O O O Si Si Si O O Si O O Si O O O Si O O O O O Hf O O Hf O O O O Hf O O O O O O O Hf O Hf O Hf O O Hf O O Hf Hf Hf Hf O Hf Hf O O Hf O O Hf O O O O O O Hf Hf O Hf O O O O O Hf Hf Hf O O Hf O Hf O O Hf O O O Ge O O O O Ge O O La La O", "tags": "10110100000110001001000101100101011111111000110110010101111011101001000121111222212212211111221112221112111221121212212121112112121222221221122211111111111", "positions_angstrom": [[2.071, 6.037, 10.692], [8.428, 9.501, 7.41], [1.176, 2.734, 9.598], [0.52, 6.379, 12.634], [6.46, 1.243, 5.933], [8.683, 7.49, 11.922], [7.334, 5.438, 5.65], [0.918, 10.482, 6.447], [5.293, 10.36, 8.178], [8.407, 6.592, 6.108], [3.147, 2.494, 6.016], [9.238, 4.644, 11.784], [7.246, 7.82, 11.211], [2.041, 4.934, 5.986], [6.105, 4.55, 7.9], [6.341, 0.931, 7.526], [5.066, 10.219, 9.743], [0.314, 2.493, 8.26], [7.405, 8.448, 8.105], [1.416, 0.331, 10.222], [0.814, 1.424, 7.17], [8.409, 8.034, 5.278], [5.873, 8.886, 7.716], [4.017, 6.77, 11.99], [0.693, 5.272, 6.854], [5.132, 10.035, 11.355], [5.503, 1.067, 11.83], [3.574, 0.929, 6.061], [9.287, 2.164, 8.653], [5.317, 2.699, 9.658], [3.861, 0.274, 7.537], [3.648, 9.625, 11.788], [2.281, 0.068, 5.549], [0.699, 9.668, 9.287], [2.414, 6.416, 12.284], [9.705, 6.214, 11.702], [6.513, 6.4, 11.365], [1.023, 6.648, 9.63], [8.91, 1.083, 9.786], [8.766, 3.159, 12.05], [2.861, 9.395, 13.198], [7.872, 6.982, 7.601], [10.147, 10.115, 5.499], [5.003, 0.852, 5.263], [6.315, 9.016, 11.834], [1.136, 8.261, 9.872], [0.218, 3.897, 7.519], [6.271, 1.999, 10.756], [1.532, 10.282, 13.379], [9.927, 5.966, 6.083], [1.153, 6.205, 8.082], [5.075, 4.51, 12.741], [7.592, 0.254, 5.273], [2.31, 7.845, 13.253], [3.555, 4.084, 8.027], [7.361, 0.972, 10.048], [4.708, 5.144, 10.123], [7.272, 3.044, 11.475], [1.028, 1.774, 10.889], [6.264, 4.364, 6.268], [5.095, 5.656, 11.611], [9.654, 10.175, 9.591], [10.033, 6.272, 10.106], [4.898, 4.13, 8.94], [9.651, 1.872, 11.157], [6.743, 2.852, 5.818], [3.355, 4.049, 6.401], [1.461, 2.359, 12.252], [0.94, 9.397, 7.651], [4.732, 4.597, 5.713], [8.635, 9.6, 5.8], [7.521, 8.343, 9.702], [4.646, 9.874, 20.811], [8.85, 2.866, 13.63], [3.229, 5.56, 16.212], [6.149, 4.132, 15.098], [10.211, 4.147, 17.514], [7.415, 1.128, 22.571], [2.117, 9.872, 20.605], [0.875, 2.874, 22.193], [7.415, 8.13, 22.583], [9.776, 7.756, 15.952], [7.415, 4.623, 22.577], [4.972, 4.628, 22.62], [6.191, 9.901, 18.591], [4.972, 8.122, 22.622], [4.65, 2.876, 20.806], [7.759, 10.088, 17.344], [8.738, 1.394, 18.996], [8.729, 4.624, 18.928], [3.378, 4.616, 18.933], [7.387, 8.666, 14.883], [6.12, 2.875, 22.2], [9.894, 9.874, 20.814], [4.313, 0.82, 15.511], [4.32, 2.722, 16.568], [7.364, 2.951, 18.541], [4.973, 1.127, 22.622], [7.366, 6.383, 20.622], [6.119, 9.874, 22.203], [10.198, 4.649, 15.662], [3.47, 2.322, 14.304], [8.061, 4.155, 15.027], [0.87, 6.375, 22.196], [4.243, 2.846, 18.439], [2.678, 9.888, 17.981], [3.284, 1.133, 18.96], [3.532, 8.124, 21.091], [6.114, 6.375, 22.203], [0.757, 5.913, 17.953], [6.081, 7.928, 18.533], [8.779, 8.126, 21.104], [2.411, 0.429, 16.292], [7.365, 9.876, 20.618], [7.124, 6.301, 18.556], [4.649, 6.376, 20.803], [10.227, 4.628, 22.624], [7.696, 6.115, 16.623], [2.168, 8.128, 22.569], [5.938, 1.567, 18.652], [9.895, 6.378, 20.81], [2.805, 6.346, 18.041], [9.786, 0.819, 17.454], [6.055, 4.46, 18.512], [3.535, 4.626, 21.088], [8.799, 7.697, 18.885], [4.676, 10.052, 17.306], [2.122, 2.877, 20.605], [0.516, 2.364, 17.334], [2.168, 4.622, 22.562], [4.204, 4.177, 14.547], [3.537, 1.125, 21.088], [8.783, 4.627, 21.103], [10.228, 1.126, 22.622], [9.898, 2.878, 20.81], [0.874, 9.872, 22.195], [3.384, 8.109, 18.945], [8.785, 1.126, 21.1], [2.168, 1.122, 22.559], [8.438, 3.08, 16.807], [10.433, 7.879, 17.791], [2.119, 6.381, 20.609], [10.226, 8.123, 22.627], [7.37, 2.88, 20.616], [7.665, 10.28, 15.547], [3.959, 9.77, 14.323], [6.357, 0.815, 15.206], [8.345, 5.963, 14.122], [0.43, 9.835, 18.091], [8.208, 7.195, 15.312], [2.617, 5.247, 13.502], [9.318, 0.447, 15.495], [1.111, 1.636, 14.406], [1.266, 6.455, 15.006], [1.872, 7.981, 16.981]]}, "run_times": ["melt and quench of 2 cells with the learned potential PET-MAD, 64 runs (155 atoms): 2,180 to 5,433 s each on 4 vCPUs (AMD EPYC, Intel Xeon).", "r²SCAN relaxation, 128 runs (155 atoms): 104 to 811 s each on 16 vCPUs (AMD EPYC, Intel Xeon).", "HSE06 single point, 4 runs (155 atoms): 494 to 588 s each on 16 vCPUs (AMD EPYC)."]}